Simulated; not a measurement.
{"series": "Rh(C2H4)F5* → RhF5* + C2H4*, on the clean faces of conductors", "what_changes": "the face", "about": "These values are gathered from the members' own records, and the series may have further members that aren't given here. A pair of members is compared in the methods that have both. The methods disagree on it if two put it in opposite orders, each by more than any stated margin, and it's otherwise too close to tell if one is within that margin. Signs are counted likewise. A percentage is null where the mean size is within the margin. Agreement between methods doesn't show that they're right.", "quantities": [{"quantity": "the reaction's energy, in eV", "methods_and_checks": ["Plane-wave PAW DFT. rev-vdW-DF2 made the structures and vibrations, from starts that learned potentials proposed, and r²SCAN+rVV10, optB88-vdW and RPBE are single points on those structures. optB88-vdW is close kin to rev-vdW-DF2, so their agreement shows little, and RPBE has no dispersion, so it binds large fragments too weakly. A star marks what is adsorbed. Each fragment is alone in its cell on a clean face, where a film that grows is crowded and rough. Energies are electronic, with no zero-point energy unless they say so. Against 9 binding energies of H, O and small molecules on Ru, Rh and Ir, derived from measurements, the mean absolute error was 0.33 eV (29% of the mean size) in rev-vdW-DF2, 0.49 (43%) in r²SCAN+rVV10, 0.33 (29%) in optB88-vdW and 0.29 (25%) in RPBE. In rev-vdW-DF2, all of them were too strong. RPBE's error is mostly that of NH₃ and two alkanes, which it binds too weakly or not at all. In rev-vdW-DF2, 7 differences between them of over 0.2 eV (0.61 on average) were 25% off, and 100% had the right sign. So rev-vdW-DF2 missed our pass mark (0.2 eV and 25%, with differences under 50% off and 85% right in sign). Trends between faces are barely tested. No measured case had a halogen, a precursor or a large ligand, or was on Mo or a compound. In all 26 whole reactions that were checked against tabulated enthalpies (of metal halides, carbonyls and RuO₄), all four methods put the way from the gaseous precursor to the film too far uphill, by a mean 1.6 to 1.9 eV a molecule (47% to 57% of the mean size). Their spread doesn't show this error, and how it's shared among the steps is unknown."], "members": [{"member": "Rh(111)", "rev-vdW-DF2": -0.47, "r²SCAN+rVV10": -0.69, "optB88-vdW": -0.36, "RPBE": 0.09}, {"member": "RhAl(110)", "rev-vdW-DF2": -1.16, "r²SCAN+rVV10": -1.39, "optB88-vdW": -1.14, "RPBE": -1.07}]}, {"quantity": "the barrier, as the rise from the reactants to the highest of them, the top and the products, in eV"}]}